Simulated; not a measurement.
{"formula": "CsSr2GaO4", "space_group": "Cmcm", "property": "spin–orbit splittings at the band edges", "method": {"name": "r²SCAN with spin–orbit coupling", "program": "dft", "known_error": "In our tests on 11 semiconductors with no atom heavier than tellurium, r²SCAN's split-off energies were typically 5% under the measured ones (in Carrier and Wei, arXiv:cond-mat/0403409), while its gaps are usually too narrow, and its spin splittings have had only one test against measurement (Sakano et al., arXiv:1205.3005)."}, "notes": ["The bands, and so the gap, were made self-consistent with spin–orbit coupling, with no atom moved.", "The crystal has an inversion, which with time reversal keeps every level twofold, so no band's spins are split.", "Coordinates of k are in the reciprocal axes of the conventional cell.", "The remaining notes are on the crystal's structure and ground state.", "The gap in r²SCAN is typically 20 to 30% too narrow, by our tests."], "values": {"r²SCAN_gap_without_the_coupling_eV": 3.01, "r²SCAN_gap_with_the_coupling_eV": 3.01, "valence_top_at": "zone-boundary point k = (0, 1, 0)", "conduction_bottom_at": "Γ", "valence_spin_splitting_meV": 0, "valence_spin_splitting_coefficient_α_eV_Å": 0, "conduction_spin_splitting_meV": 0, "conduction_spin_splitting_coefficient_α_eV_Å": 0}, "structure": {"cell": {"a": 3.529, "b": 13.124, "c": 12.342}, "sites": [["Cs", "4c", 0, 0.0838, 0.25], ["Sr", "8f", 0, 0.3705, 0.0355], ["Ga", "4c", 0, 0.813, 0.25], ["O", "4a", 0, 0, 0], ["O", "4c", 0, 0.3844, 0.25], ["O", "8f", 0, 0.25, 0.619]], "relaxed_in": "r²SCAN", "starting_structure": "a calculated one from the Alexandria database"}, "ground_state": {"method": "r²SCAN", "program": "dft", "energy_above_hull_meV_per_atom": 43, "magnetic_order": "none"}, "notes_on_the_results": {"notes": ["Without the coupling, neither edge is a threefold level that lies clear of the other bands, so no split-off energy is given."]}, "run_times": {"this_property": ["r²SCAN+SOC single point with band energies (16 atoms, 48 k-points, with a search for the band edges over many further k-points): 9 s on 16 vCPUs (AMD EPYC)."]}}